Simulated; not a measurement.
{"formula": "CaTaO2N", "space_group": "Pmc2_1", "property": "phonon spectrum", "method": {"name": "harmonic phonons by finite displacements in r²SCAN", "program": "The DFT code for the forces and phonopy 4.13 for the interpolation, with our own scripts for the force constants and sums", "known_error": "In our tests of r²SCAN on insulators without moments, the highest optical frequency at Γ, without any longitudinal shift, was typically 1.3% from the measured one (91 crystals) and the entropy at 298 K 1.2% (62), with nine in ten within about 6 and 4%, but one soft polar mode was 30% too low."}, "notes": ["The force constants are from frozen waves at 8 distinct wavevectors, on a superlattice that is at least 11 Å across.", "The LO–TO splitting is from Born charges and ε∞ found by perturbation theory with r²SCAN.", "The optical frequencies at Γ are without the shift of the longitudinal modes.", "The sums over the modes are given whether or not the crystal survives to each temperature, and leave out anharmonicity and thermal expansion.", "An instability between the calculated wavevectors could be missed, as could a weak one to a uniform strain.", "The Debye temperature is that of a Debye spectrum with the same mean frequency, and can lie far from the usual one, which rests on the sound waves.", "The dispersion's lines are in the reciprocal axes of the conventional cell, and run from Γ up to the wave that doubles the primitive cell. A point with * is interpolated, which is least sure for the lowest branches, and can make a real mode imaginary. At ζ = 0 the longitudinal modes have their shift for that direction.", "Wavevectors q are in the reciprocal axes of the conventional cell.", "The values leave out spin–orbit coupling.", "The remaining notes are on the crystal's structure and ground state.", "The gap in r²SCAN is typically 20 to 30% too narrow, by our tests."], "caution": "The crystal's structure or ground state is in some doubt; see the notes after the results.", "values": {"has_imaginary_modes": false, "highest_frequency_cm-1": 1009, "optical_frequencies_at_gamma_cm-1": [82, 90, 102, 106, 121, 134, 137, 139, 160, 163, 165, 167, 176, 180, 200, 203, 210, 221, 222, 225, 227, 234, 237, 244, 244, 256, 280, 282, 290, 295, 307, 323, 323, 351, 358, 362, 382, 388, 400, 413, 460, 461, 469, 489, 499, 501, 516, 524, 542, 559, 568, 627, 685, 707, 802, 972, 972], "highest_longitudinal_frequency_at_gamma_cm-1": 1009, "frequencies_at_zone_boundary_cm-1": {"q = (1/2, 0, 0)": [65, 67, 69, 69, 105, 124, 133, 136, 141, 142, 148, 150, 156, 161, 172, 177, 187, 197, 199, 204, 212, 216, 226, 227, 240, 245, 249, 266, 275, 291, 293, 297, 298, 306, 325, 329, 338, 353, 358, 373, 421, 435, 449, 464, 467, 479, 481, 488, 508, 520, 538, 542, 587, 598, 694, 697, 752, 813, 968, 976], "q = (0, 1/2, 0)": [70, 79, 91, 102, 107, 114, 116, 125, 134, 136, 140, 146, 164, 168, 173, 189, 196, 199, 209, 212, 217, 223, 226, 239, 245, 262, 263, 274, 282, 290, 293, 298, 299, 318, 328, 335, 340, 343, 374, 413, 413, 416, 425, 464, 476, 481, 512, 514, 517, 538, 543, 553, 560, 629, 675, 691, 725, 806, 982, 1006], "q = (1/2, 1/2, 0)": [82, 90, 97, 107, 110, 111, 121, 123, 125, 136, 136, 151, 153, 176, 176, 182, 184, 211, 219, 220, 225, 227, 233, 244, 245, 245, 251, 261, 265, 283, 289, 290, 300, 309, 310, 343, 364, 376, 386, 396, 410, 426, 440, 445, 476, 481, 507, 514, 527, 535, 548, 554, 596, 603, 684, 690, 748, 793, 990, 996], "q = (0, 1/2, 1/2)": [83, 83, 85, 85, 97, 97, 115, 115, 116, 116, 151, 151, 163, 163, 169, 169, 190, 190, 208, 208, 215, 215, 235, 235, 257, 257, 277, 277, 278, 278, 335, 335, 336, 336, 340, 340, 370, 370, 393, 393, 420, 420, 428, 428, 470, 470, 479, 479, 503, 503, 524, 524, 553, 553, 649, 649, 922, 922, 928, 928], "q = (0, 0, 1/2)": [86, 86, 86, 86, 115, 115, 124, 124, 144, 144, 149, 149, 169, 169, 179, 179, 201, 201, 213, 213, 222, 222, 243, 243, 259, 259, 276, 276, 282, 282, 309, 309, 319, 319, 351, 351, 353, 353, 375, 375, 423, 423, 444, 444, 469, 469, 486, 486, 526, 526, 553, 553, 562, 562, 651, 651, 923, 923, 945, 945], "q = (1/2, 1/2, 1/2)": [90, 90, 96, 96, 113, 113, 115, 115, 126, 126, 138, 138, 151, 151, 184, 184, 191, 191, 210, 210, 224, 224, 254, 254, 260, 260, 280, 280, 284, 284, 313, 313, 341, 341, 342, 342, 364, 364, 385, 385, 423, 423, 431, 431, 467, 467, 487, 487, 510, 510, 511, 511, 598, 598, 626, 626, 918, 918, 931, 931], "q = (1/2, 0, 1/2)": [92, 92, 96, 96, 106, 106, 128, 128, 131, 131, 148, 148, 168, 168, 198, 198, 209, 209, 229, 229, 233, 233, 233, 233, 253, 253, 258, 258, 271, 271, 286, 286, 321, 321, 344, 344, 391, 391, 391, 391, 416, 416, 440, 440, 463, 463, 482, 482, 535, 535, 545, 545, 606, 606, 630, 630, 925, 925, 939, 939]}, "dispersion_cm-1": {"(ζ, 0, 0)": {"ζ = 0": [0, 0, 0, 82, 90, 102, 106, 121, 137, 139, 150, 160, 163, 167, 176, 180, 200, 203, 204, 210, 221, 224, 227, 234, 234, 237, 243, 256, 270, 280, 282, 290, 307, 323, 323, 351, 358, 362, 376, 382, 400, 413, 456, 460, 461, 469, 489, 501, 501, 516, 524, 542, 559, 627, 683, 707, 745, 817, 972, 972], "ζ = 1/4*": [39, 40, 75, 79, 86, 107, 122, 124, 138, 138, 147, 158, 159, 172, 174, 181, 193, 197, 201, 209, 215, 218, 222, 231, 243, 245, 250, 258, 273, 281, 285, 291, 302, 320, 327, 339, 341, 361, 365, 380, 409, 425, 455, 460, 467, 470, 485, 497, 504, 522, 526, 546, 564, 618, 687, 704, 748, 815, 969, 975], "ζ = 1/2": [65, 67, 69, 69, 105, 124, 133, 136, 141, 142, 148, 150, 156, 161, 172, 177, 187, 197, 199, 204, 212, 216, 226, 227, 240, 245, 249, 266, 275, 291, 293, 297, 298, 306, 325, 329, 338, 353, 358, 373, 421, 435, 449, 464, 467, 479, 481, 488, 508, 520, 538, 542, 587, 598, 694, 697, 752, 813, 968, 976]}, "(0, ζ, 0)": {"ζ = 0": [0, 0, 0, 82, 90, 102, 106, 123, 134, 139, 147, 160, 163, 165, 175, 176, 180, 200, 210, 216, 221, 222, 225, 227, 237, 243, 244, 248, 262, 282, 290, 295, 307, 314, 323, 332, 351, 362, 377, 388, 399, 413, 458, 461, 469, 474, 489, 499, 516, 524, 528, 542, 568, 627, 685, 707, 712, 802, 972, 1009], "ζ = 1/4*": [48, 51, 88, 93, 97, 108, 108, 120, 137, 138, 144, 156, 161, 163, 175, 183, 185, 192, 208, 212, 218, 222, 233, 241, 242, 255, 255, 263, 273, 278, 284, 288, 301, 325, 331, 344, 359, 362, 364, 379, 400, 418, 443, 467, 472, 476, 503, 505, 520, 525, 536, 547, 565, 628, 680, 697, 720, 802, 978, 1008], "ζ = 1/2": [70, 79, 91, 102, 107, 114, 116, 125, 134, 136, 140, 146, 164, 168, 173, 189, 196, 199, 209, 212, 217, 223, 226, 239, 245, 262, 263, 274, 282, 290, 293, 298, 299, 318, 328, 335, 340, 343, 374, 413, 413, 416, 425, 464, 476, 481, 512, 514, 517, 538, 543, 553, 560, 629, 675, 691, 725, 806, 982, 1006]}, "(0, 0, ζ)": {"ζ = 0": [0, 0, 0, 82, 90, 102, 121, 125, 134, 137, 143, 160, 164, 165, 167, 176, 196, 203, 206, 210, 222, 225, 227, 234, 237, 243, 244, 256, 278, 280, 285, 295, 304, 323, 323, 347, 358, 362, 382, 388, 400, 409, 433, 460, 461, 478, 490, 499, 501, 516, 542, 547, 559, 568, 627, 685, 802, 914, 972, 972], "ζ = 1/4*": [49, 53, 85, 92, 96, 108, 114, 123, 141, 149, 151, 157, 164, 166, 171, 173, 194, 204, 217, 218, 218, 220, 234, 237, 240, 262, 262, 274, 276, 279, 293, 305, 323, 329, 340, 345, 346, 354, 380, 381, 397, 416, 444, 455, 463, 477, 484, 497, 512, 522, 544, 555, 560, 564, 635, 671, 846, 924, 964, 965], "ζ = 1/2": [86, 86, 86, 86, 115, 115, 124, 124, 144, 144, 149, 149, 169, 169, 179, 179, 201, 201, 213, 213, 222, 222, 243, 243, 259, 259, 276, 276, 282, 282, 309, 309, 319, 319, 351, 351, 353, 353, 375, 375, 423, 423, 444, 444, 469, 469, 486, 486, 526, 526, 553, 553, 562, 562, 651, 651, 923, 923, 945, 945]}}, "density_of_states": {"bin_width_cm-1": 100, "percent_of_modes": [7, 23, 23, 15, 12, 10, 4, 0, 2, 4, 0]}, "mean_frequency_cm-1": 344, "mean_frequency_by_element_cm-1": {"Ca": 203, "Ta": 174, "O": 411, "N": 523}, "debye_temperature_of_the_mean_frequency_K": 661, "widest_gap_cm-1": 0, "zero_point_energy_meV_per_atom": 64.0, "vibrational_free_energy_meV_per_atom": {"50 K": 64, "100 K": 62, "200 K": 53, "298 K": 35, "600 K": -54, "1000 K": -229}, "vibrational_entropy_J_per_K_mol_atoms": {"50 K": 1.2, "100 K": 5.0, "200 K": 13.4, "298 K": 20.5, "600 K": 35.6, "1000 K": 47.7}, "isochoric_heat_capacity_J_per_K_mol_atoms": {"50 K": 2.9, "100 K": 8.5, "200 K": 15.9, "298 K": 19.5, "600 K": 23.2, "1000 K": 24.3}, "isochoric_specific_heat_at_298_K_J_per_g_K": 0.365, "mean_on_site_force_constant_N_per_m": {"Ca": 112, "Ta": 452, "O": 188, "N": 278}, "rms_displacement_along_one_axis_at_298_K_Å": {"Ca": 0.085, "Ta": 0.055, "O": 0.081, "N": 0.075}, "rms_displacement_along_one_axis_at_0_K_Å": {"Ca": 0.049, "Ta": 0.027, "O": 0.057, "N": 0.055}, "rms_displacement_by_axis_at_298_K_Å": {"Ca": {"a": 0.087, "b": 0.081, "c": 0.086}, "Ta": {"a": 0.053, "b": 0.055, "c": 0.056}, "O": {"a": 0.077, "b": 0.078, "c": 0.088}, "N": {"a": 0.088, "b": 0.071, "c": 0.066}}}, "structure": {"cell": {"a": 7.788, "b": 5.559, "c": 5.667}, "sites": [["Ca", "2a", 0, 0.2352, 0], ["Ca", "2b", 0.5, 0.2565, 0.0825], ["Ta", "4c", 0.2543, 0.2645, 0.5469], ["O", "2a", 0, 0.329, 0.5475], ["O", "2b", 0.5, 0.1531, 0.5026], ["O", "4c", 0.2034, 0.0378, 0.2348], ["N", "4c", 0.2953, 0.4643, 0.8154]], "relaxed_in": "r²SCAN", "starting_structure": "a calculated one from the Materials Project"}, "ground_state": {"method": "r²SCAN", "program": "dft", "energy_above_hull_meV_per_atom": 1, "magnetic_order": "none"}, "notes_on_the_results": {"notes": ["The zone's boundary is listed only where a wave doubles the cell. The softest mode there has 87% of its kinetic energy on Ta, and moves the atoms mostly along c. Ta moves furthest.", "The spectrum has no gap wider than 6 cm⁻¹.", "The remaining notes are on the crystal's structure and ground state.", "Learned potentials relaxed some other structures of this formula and put them higher, and DFT didn't calculate them, so one may still be lower."]}, "run_times": {"this_property": ["r²SCAN single point (20 atoms, 128 k-points): 45 s on 4 vCPUs (AMD EPYC).", "r²SCAN single point, 145 runs: from 14 s (20 atoms, 128 k-points) to 42 s (40 atoms, 64 k-points) on 16 vCPUs (AMD EPYC), summing to 68 min.", "r²SCAN DFPT permittivity and Born charges with their ground state (20 atoms, 72 k-points, further k-points of its own for the field's response): 60 s on 16 vCPUs (AMD EPYC).", "phonopy, phonon spectrum and thermal properties from given force constants (20 atoms): 5 s on 4 vCPUs (AMD EPYC).", "phonopy, phonon density of states from given force constants (20 atoms): 3 s on 4 vCPUs (AMD EPYC).", "phonopy, phonon dispersion from given force constants (20 atoms): 2 s on 4 vCPUs (AMD EPYC).", "Together these used 19 vCPU-hours."]}}